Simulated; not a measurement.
{"formula": "MnOF", "space_group": "P4_12_12", "property": "magnetic ordering temperature, exchange couplings and magnons", "method": {"name": "r²SCAN+U (U = 1.7 eV on Mn) fit to collinear orders' energies, with a classical Monte Carlo", "program": "The DFT code and UppASD 6.0.2", "known_error": "On oxides and fluorides with a U it was mostly too low, and came within a quarter of the measured ordering temperature for 7 of 9 in our first test but only 1 of 11 in a second, where it gave 0.1 to 2 times the measured one, and it was far too high for a ferromagnetic iodide."}, "notes": ["The couplings are from the energies of collinear orders, with the relaxed crystal held. 20 runs were made, in cells of up to 24 atoms. The k-meshes have 75 to 150 points.", "The Curie–Weiss temperature is much rougher than an ordering temperature, and can have the wrong sign where couplings compete.", "A coupling's neighbours are the number of such pairs that an atom of its first site has, on average.", "With the same couplings, quantum spins S would have mean-field and Curie–Weiss temperatures (S + 1)/S times as large as these classical ones.", "With a U the couplings and magnons may still be too strong. Classical spins order too low, which can hide that in the temperature.", "The remaining notes are on the crystal's structure and ground state.", "In our tests on oxides, the gap in r²SCAN with a U missed measured ones by 0.5 eV on average, and was about as often too wide as too narrow.", "r²SCAN+U can choose the wrong magnetic order, or give one to a crystal that really has none."], "structure": {"cell": {"a": 4.566, "c": 6.199}, "sites": [["Mn", "4a", 0.029, 0.029, 0], ["O", "4a", 0.324, 0.324, 0], ["F", "4a", 0.727, 0.727, 0]], "relaxed_in": "r²SCAN+U (U = 1.7 eV on Mn)", "starting_structure": "a calculated one from the Alexandria database"}, "values": {"curie_temperature_K": 132, "mean_field_temperature_K": 182, "curie_weiss_temperature_K": 182, "model_keeps_the_order": true, "magnon_bandwidth_meV": 36, "spin_wave_stiffness_meV_Å2": 43, "exchange_stiffness_pJ_per_m": 2.1, "mean_spins_with_what_they_induce_μB": {"Mn": 4.0}, "chief_couplings": [{"pair": "Mn–Mn", "distance_Å": 3.12, "neighbours": 2, "J_meV": 10.9}, {"pair": "Mn–Mn", "distance_Å": 3.42, "neighbours": 4, "J_meV": 4.8}, {"pair": "Mn–Mn", "distance_Å": 3.76, "neighbours": 4, "J_meV": 1.4}, {"pair": "Mn–Mn", "distance_Å": 4.57, "neighbours": 4, "J_meV": -0.23}, {"pair": "Mn–Mn", "distance_Å": 5.77, "neighbours": 4, "J_meV": 0.15}, {"pair": "Mn–Mn", "distance_Å": 6.46, "neighbours": 2, "J_meV": 0.44}]}, "ground_state": {"method": "r²SCAN+U", "program": "dft", "energy_above_hull_meV_per_atom": 17, "magnetic_order": "ferromagnetic"}, "notes_on_the_results": {"notes": ["They are fitted to E = −Σ J e·e over pairs of unit vectors, so a positive J favours parallel spins. There are 10 couplings, out to 6.8 Å, which take in those of longer bonds. Of the couplings, 4 are too small to tell from none, and taken as none. The fit has no separate term for 2 bonds within that reach, the shortest at 5.75 Å, so their couplings are either missing or taken in by others. The fit misses the energies by 0.06 meV per spin, where those energies span 35 meV per spin.", "All of one atom's couplings add up to: Mn +47.1 meV.", "In the model this order is stable against every small turn, so no spiral, canting or other order lies lower.", "The magnons are from linear spin-wave theory without anisotropy. Their stiffness is the geometric mean of three principal values that run from 34 to 70 meV Å².", "The remaining notes are on the crystal's structure and ground state.", "The gap depends on the magnetic order: on the k-points of the final runs in r²SCAN+U, an order with opposed spins at +11.0 meV per Mn has a gap about 0.5 eV wider than the given order's."]}, "run_times": {"this_property": ["r²SCAN+U single point, 5 runs (spin-polarised): from 21 s (12 atoms, 150 k-points) to 41 s (24 atoms, 100 k-points) on 4 vCPUs (AMD EPYC), summing to 2.6 min.", "r²SCAN+U single point, 15 runs (24 atoms, spin-polarised): from 9 s (80 k-points) to 28 s (100 k-points) on 16 vCPUs, summing to 4.5 min.", "UppASD, classical Heisenberg Monte Carlo temperature scan with the model's ground state and spin waves (4 spins and 40 couplings per cell, supercells of some thousands of spins): 19 s on 16 vCPUs (AMD EPYC).", "Together these used 87 vCPU-minutes."]}}